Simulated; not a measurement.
{"formula": "Si3N4", "space_group": "P6_3/m", "property": "point defect", "of": {"defect": "Na on Si's site"}, "method": {"name": "r²SCAN supercell at one k-point, searched from several starting structures in PBEsol, corrected for its size, and set against HSE06's band edges, with the energies of the states that are stable or nearly so from a larger supercell of 168 atoms", "program": "VASP 6.6.1, with our DFT code for the band edges and the permittivity, and pydefect 0.10.1 for the correction", "known_error": "This sort of defect wasn't checked systematically, but donors' levels deeper than 0.1 eV were 0.4 eV from measured ones on average, and anion vacancies' 0.6 eV, and localised holes were up to 0.8 eV too deep; formation energies were 0.5 eV off for Schottky and Frenkel pairs, nearly all in halides, and a like calculation of neutral oxygen vacancies was 0.8 eV off; those tests had no larger supercell."}, "notes": ["The remaining notes are on the crystal's structure and ground state.", "The gap in r²SCAN is typically 20 to 30% too narrow, by our tests."], "caution": "Some of these results are doubtful; see the notes after them.", "structure": {"cell": {"a": 7.606, "c": 2.906}, "sites": [["Si", "6h", 0.1755, 0.4061, 0.25], ["N", "2c", "1/3", "2/3", 0.25], ["N", "6h", 0.3303, 0.2991, 0.25]], "relaxed_in": "r²SCAN", "starting_structure": "a measured one from the Crystallography Open Database"}, "values": {"host_band_gap_eV": 5.77, "stable_charges": null, "transition_levels": [{"charges": "+3/+1", "above_valence_band_eV": null, "below_conduction_band_eV": null}, {"charges": "+1/0", "above_valence_band_eV": null, "below_conduction_band_eV": null}, {"charges": "0/-1", "above_valence_band_eV": 1.27, "below_conduction_band_eV": 4.5}, {"charges": "-1/-2", "above_valence_band_eV": null, "below_conduction_band_eV": null}, {"charges": "-2/-3", "above_valence_band_eV": 2.61, "below_conduction_band_eV": 3.16, "kind": "hole localised at the defect"}], "formation_energy_with_fermi_level_at_valence_band_top_eV": {"+3": 6.32, "+2": 7.64, "+1": null, "0": 8.52, "-1": 9.79, "-2": 11.64, "-3": 14.25}, "formation_energy_with_fermi_level_in_mid_gap_eV": 5.6, "growth_for_these_energies": {"favours_the_defect": "most", "chemical_potentials_from_elements_at_0_K_eV": {"Na": -0.98, "Si": -1.62}, "in_equilibrium_with": ["N₂ gas at 1000 K and 1 bar", "solid NaSi₂N₃ from the Materials Project"]}, "unpaired_electrons": {"+3": 0, "+1": 0, "0": 3, "-1": 2, "-2": 1, "-3": 0}, "capture_of_a_carrier": {"charge_before": -2, "captures": "electron", "zero_phonon_line_eV": 3.16, "relaxation_energy_eV": 0.84, "mean_phonon_energy_meV": 97, "huang_rhys_factor": 8.6, "classical_barrier_to_nonradiative_capture_eV": 1.6, "emission_peak_if_radiative_eV": 2.32, "emission_width_at_300_K_eV": 0.69}}, "ground_state": {"method": "r²SCAN", "program": "our DFT code", "energy_above_hull_meV_per_atom": 0, "magnetic_order": "none"}, "notes_on_the_results": {"notes": ["Charges from +3 to −3 were calculated, in a supercell of 84 atoms whose images lie 9.6 Å apart. There, at one mean-value k-point, away from Γ, VASP relaxed 47 defect structures with PBEsol, and then, with r²SCAN, the best at each charge that the defect held. A relaxation stops, often at its first step in the second functional, once it is predicted to gain under 4 meV more in the first or 8 meV in the second, and that gain is counted. One that runs out of steps may have up to 50 meV left. The size correction (after Kumagai and Oba) uses a static permittivity of 7.7.", "Aligned by the mean electrostatic potential, HSE06's valence-band top lies 0.68 eV below r²SCAN's, and its conduction-band bottom 0.11 eV above r²SCAN's, whose gap is 4.98 eV with the supercell's settings. Unless it is said below, a deep level stays put while those edges move, so its depth changes by that edge's shift.", "With r²SCAN, VASP also relaxed the states that are stable or nearly so in a larger supercell, of 168 atoms whose images lie 13.2 Å apart, and corrected them likewise. That changed their energies by +0.27 eV at +3, +0.05 eV at +2, +0.13 eV at +1, +0.03 eV at 0, −0.03 eV at −1, +0.01 eV at −2, 0.00 eV at −2 with the hole trapped and −0.03 eV at −3. The results include those changes, while the structures, the relaxation that follows a capture and any other state's energy are the first cell's. Counting from the valence-band top, the first cell alone gave (+3/0) at 0.81 eV; (0/−1) at 1.33 eV; (−1/−2) at 1.81 eV; (−2/−3) at 2.65 eV. Not all of that is settled.", "The level (−1/−2) isn't settled, since if the localised hole comes out too deep, it comes out too near the valence band. The crossing (−1/−3) doesn't depend on that, and lies 2.23 eV above the valence-band top. At the level (−2/−3) the hole is localised on a single N (one with 1 Na and 2 Si neighbours). Its energy is taken from the orbital that it empties, in the distorted cell with that orbital filled, since r²SCAN would spread it out, and moves with the valence-band top from r²SCAN to HSE06.", "At a charge of −3, it has 4 N at 2.05 to 2.08 Å, where Si had 4 N at 1.73 Å. At a charge of −1, with two unpaired electrons and 64% of the atoms' spin on two N, it has 4 N at 2.24 to 2.41 Å, where Si had 4 N at 1.73 Å (of which 1 N is now 4.04 Å away), and lies 2.1 Å off the site. At a charge of 0, with three unpaired electrons and 69% of the atoms' spin on three N, it has 7 N at 2.37 to 2.88 Å and 1 Si at 2.88 Å, where Si had 4 N at 1.73 Å and 1 Si at 3.05 Å (of which 1 N is now 4.06 Å away), and lies 2.2 Å off the site. At a charge of +3, it has 7 N at 2.32 to 2.82 Å and 1 Si at 2.79 Å, where Si had 4 N at 1.73 Å, and lies 2.6 Å off the site, and one N atom has moved 1.8 Å towards the defect's site, and two N have formed a bond of 1.40 Å. At a charge of −2 the defect has the localised hole. 70% of its orbital is on one N, with 13% in all on two more N nearby. The first N's 2 bonds to Si, of 1.61 Å, lengthen by 0.09 Å, and its bond to Na, of 2.08 Å, lengthens by 0.05 Å.", "At a charge of −2 the defect can capture an electron from the conduction-band bottom, which frees 3.16 eV. The atoms then move, by 1.0 amu^½ Å in mass-weighted distance, and give 0.84 eV to phonons, so the emission peaks at 2.32 eV. Of that relaxation, 0.22 eV is the correction for the cell's size, mostly for the ions' polarisation beyond it. The motion and its forces are only those within the cell. By the forces that set off that motion, the phonons' mean energy is 97 meV, and so the Huang–Rhys factor is 8.6. That makes the band 0.67 eV wide at half its height in the cold, and 0.69 eV at 300 K. The two states' parabolas cross 1.6 eV up, which is the classical barrier to capture without light. Any error in HSE06's gap passes into these energies. Stiff modes rule the phonons' mean energy, so the Huang–Rhys factor is a lower bound. The electron is taken from its band's edge, though by this method it first traps itself in this crystal, by perhaps 0.28 eV, which would lower the zero-phonon line by as much. In our tests in GaN, this method's emission peaks were 0.15 to 0.9 eV too low.", "The closed shell at a charge of +1 came out unstable beside a stable open one, from whose structure it wasn't started. So a lower form or spin of it may have been missed, and its energy and levels aren't settled. By this method a hole also traps itself in the perfect crystal, by 0.16 eV, so no more than the rest of its depth binds it to the defect.", "These numbers aren't settled, and are only for information. The charges that came out stable are +3, 0, −1, −2 and −3. With the Fermi level at the valence-band top, the formation energy came out at 8.71 eV at a charge of +1. Counted from the valence-band top, the runs put the level (+3/0) at 0.73 eV and the level (−1/−2) at 1.85 eV.", "N₂ is taken as no richer than at 1000 K and 1 bar, and all else is at 0 K. With the Fermi level less than 1.02 eV below the conduction-band bottom its energy is below zero, so it would form until it had pushed the Fermi level back. The supercell's shape and volume were held, and the strain around this Na reaches its images, so the formation energies may be too high or too low.", "The size correction reaches 2.7 eV in the first supercell, so the energy at a charge of +3 and −3 is less sure. Its structure at a charge of +1 isn't described here, and may differ by bonds that are broken or made. Each charge's spin was chosen at a k-point that splits degenerate levels, and in PBEsol unless another came close there, so a higher one may be the true one. At a charge of −1, 0 and +3 it has moved so far that it is really an interstitial beside a vacancy. This Na has no valence electron left to give once the defect's charge is −3, so at +3 the further holes are on the host's atoms. Only the nearest neighbours are listed, so longer bonds may be left out. HSE06 often makes so wide a gap too narrow, by a few tenths of an eV or, in the widest, by over 2 eV, so levels may lie further from one edge or both than is given, and one just inside the true gap may be missed. The edges' error also passes into the formation energies of charged states, and of those with a shallow or localised carrier.", "This defect has no settled list of stable charges in r²SCAN, HSE06 or DD-RSH-CAM, so the functionals aren't compared on those, or on whether it has donor or acceptor levels. Of the levels that can be compared, (0/−1) differs most: r²SCAN, HSE06 and DD-RSH-CAM put it 22%, 18% and 26% of the way up their gaps, and differ by 8% of the gap. Levels that aren't settled in r²SCAN, HSE06 or DD-RSH-CAM are left out of this comparison, and the functionals may differ more on those. These results aren't independent: each hybrid starts from r²SCAN's structures and spins and tries no other charge, and r²SCAN takes HSE06's band edges.", "Across a series of dopants on Si's site in this crystal, r²SCAN, HSE06 and DD-RSH-CAM mostly agree on the trend of the levels that all three give as values. Among 17 dopants, 121 pairs of those levels have the same charges and lie at least 5% of the gap apart in some functional, and all three put 120 of these pairs in the same order. That leaves out any level that one of them doesn't settle, on which they may agree less. On whether a dopant can turn positive, negative, both or neither anywhere in the gap, they agree for 11 of the 12 whose stable charges all three give."]}, "run_times": {"this_property": ["Our DFT code, r²SCAN single point (14 atoms, 72 k-points): 5 s on 4 vCPUs (AMD EPYC).", "Our DFT code, HSE06 single point with band energies (14 atoms, 63 k-points, bands at 6 k-points): 34 s on 16 vCPUs (AMD EPYC).", "Our DFT code, r²SCAN single point with band energies (14 atoms, 160 k-points, bands at 4 k-points): 6 s on 4 vCPUs (AMD EPYC).", "Our DFT code, r²SCAN DFPT Γ-point phonons, permittivity and Born charges with their ground state (14 atoms, 72 k-points, further k-points of its own for the field's response): 18 s on 16 vCPUs (AMD EPYC).", "pydefect, finite-size charge corrections, 63 runs: 2 to 4 s each on 4 vCPUs, summing to 2.9 min.", "Its runs, timed or not, include those on the perfect crystal, and any on an element, but not those behind its hull of competing phases."]}}